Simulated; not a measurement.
{"formula": "YAu", "space_group": "Pm-3m", "property": "relaxed structure and ground state", "method": {"name": "LDA", "program": "dft", "in_general": "The crystal is relaxed with density functional theory in a plane-wave PAW code, using LDA, the local density approximation, with spin. DFT starts from a learned potential's guess (PET-MAD or PET-OMat) where that lies near the starting structure, and from the starting structure too where the guess goes far. A few collinear magnetic orders are tried wherever a moment survives, and the relaxation keeps the starting symmetry unless such an order lowers it. All this is at 0 K, for perfectly ordered crystals, without zero-point energy, spin–orbit coupling, a Hubbard U or long-range dispersion forces.", "caveats": ["Its PAW files were made for PBE, and in tests two programs' LDA formation energies typically differed by 0.01 eV per atom, and by 0.02 in oxides."]}, "values": {"volume_Å3_per_atom": 21.71, "density_g_per_cm3": 10.93, "formation_energy_eV_per_atom": -0.896, "band_gap_eV": 0.0, "magnetic_order": "none"}, "structure": {"cell": {"a": 3.515}, "sites": [["Y", "1a", 0, 0, 0], ["Au", "1b", 0.5, 0.5, 0.5]], "relaxed_in": "LDA", "starting_structure": "a measured one from the Crystallography Open Database", "before_relaxation": {"space_group": "Pm-3m", "cell": {"a": 3.559}, "sites": [["Y", "1a", 0, 0, 0], ["Au", "1b", 0.5, 0.5, 0.5]]}}, "measured": ["Measured at an unlisted temperature: a = 3.559 Å (Chao et al., Journal of Applied Physics, 1963; COD 1510318). The relaxed volume is 3.7% smaller."], "notes_on_the_results": {"notes": ["Relaxed YAu: space group Pm-3m, 2 atoms in the primitive cell, 21.71 Å³ per atom, 10.93 g/cm³", "Neighbours: Y has 8 Au at 3.04 Å and 6 Y at 3.51 Å. Au has 8 Y at 3.04 Å and 6 Au at 3.51 Å.", "Formation energy: −0.896 eV per atom, from hcp Y (space group P6_3/mmc) and fcc Au (space group Fm-3m).", "Magnetism: no moments. No lower state came from starting with parallel or opposed spins.", "Band gap (LDA): none, so it is a metal. The density of states at the Fermi level, averaged over about 0.1 eV, is 0.60 per eV per atom."]}, "run_times": {"this_calculation": ["LDA single point, 10 runs: from 1 s (2 atoms, 256 k-points, spin-polarised) to 4 s (4 atoms, 864 k-points, spin-polarised, light settings) on 4 vCPUs (AMD EPYC), summing to 18 s.", "LDA relaxation, 2 runs (2 atoms): 3 s (2,048 k-points, 5 steps) and 5 s (5,324 k-points, 4 steps) on 4 vCPUs (AMD EPYC).", "LDA single point with band energies (2 atoms, 11×11×11 k-mesh, bands at 176 k-points): 2 s on 4 vCPUs (AMD EPYC).", "Together these used 1.9 vCPU-minutes."]}}